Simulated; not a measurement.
{"formula": "CdBeTe2", "space_group": "I-42d", "property": "point defect", "of": {"defect": "Li on Cd's site"}, "method": {"name": "r²SCAN+rVV10 supercell at one k-point, searched from several starting structures in PBEsol, corrected for its size, and set against HSE06's band edges", "program": "VASP 6.6.1, with our DFT code for the band edges and the permittivity, and pydefect 0.10.1 for the correction", "known_error": "Twenty-four acceptors' levels were 0.26 eV from measured ones on average, and mostly too deep; formation energies were 0.5 eV off for Schottky and Frenkel pairs, nearly all in halides, and a like calculation of neutral oxygen vacancies was 0.8 eV off."}, "notes": ["Charges from +1 to −1 were calculated, in a supercell of 48 atoms whose images lie 11.4 Å apart. There, at one mean-value k-point, away from Γ, VASP relaxed seven defect structures with PBEsol, and then, with r²SCAN+rVV10, the best at each charge that the defect held. A relaxation stops, often at its first step in the second functional, once it is predicted to gain under 4 meV more in the first or 8 meV in the second, and that gain is counted. One that runs out of steps may have up to 50 meV left. The size correction (after Kumagai and Oba) uses a static permittivity of 9.6 to 10.0 by axis.", "The remaining notes are on the crystal's structure and ground state.", "The gap in r²SCAN+rVV10 is typically 20 to 30% too narrow, by our tests.", "With spin–orbit coupling a gap in r²SCAN+rVV10 is usually too narrow, so it needn't be nearer the real one than the gap without."], "caution": "Some of these results are doubtful; see the notes after them.", "structure": {"cell": {"a": 6.141, "c": 11.774}, "sites": [["Cd", "4a", 0, 0, 0], ["Be", "4b", 0, 0, 0.5], ["Te", "8d", 0.3002, 0.25, 0.125]], "relaxed_in": "r²SCAN+rVV10", "starting_structure": "a calculated one from the Alexandria database"}, "values": {"host_band_gap_eV": 2.73, "stable_charges": [0, -1], "transition_levels": [{"charges": "0/-1", "above_valence_band_eV": 0.06, "below_conduction_band_eV": 2.68, "kind": "shallow acceptor"}], "formation_energy_with_fermi_level_at_valence_band_top_eV": {"0": 0.92, "-1": 0.98}, "formation_energy_with_fermi_level_in_mid_gap_eV": -0.39, "growth_for_these_energies": {"favours_the_defect": "most", "chemical_potentials_from_elements_at_0_K_eV": {"Li": -1.77, "Cd": -1.03}, "in_equilibrium_with": ["the phases into which the crystal would decompose, in its place", "elemental Te", "solid CdTe from the Materials Project", "solid Li₂Te from the Materials Project"]}}, "ground_state": {"method": "r²SCAN+rVV10", "program": "our DFT code", "energy_above_hull_meV_per_atom": 18, "magnetic_order": "none"}, "notes_on_the_results": {"notes": ["Aligned by the mean electrostatic potential, HSE06's valence-band top lies 0.25 eV below r²SCAN+rVV10's, and its conduction-band bottom 0.19 eV above r²SCAN+rVV10's, whose gap is 2.29 eV with the supercell's settings. These values leave out spin–orbit coupling, which narrows the ground state's gap by 0.26 eV. Unless it is said below, a deep level stays put while those edges move, so its depth changes by that edge's shift.", "The level (0/−1) is shallow: no deeper state of its hole was found by a search that began in PBEsol, and a hydrogen-like model with a calculated band mass of 0.41 free-electron masses binds it by roughly 0.056 eV.", "At a charge of −1, it has 4 Te at 2.73 Å, where Cd had 4 Te at 2.81 Å.", "These energies put the crystal 18 meV per atom above its competing phases of other formulas, which is within the functional's error, so it is taken as level with them, which narrows the chemical potentials' range or fixes them.", "With the Fermi level less than 1.75 eV below the conduction-band bottom its energy is below zero, so it would form until it had pushed the Fermi level back.", "Only the nearest neighbours are listed, so longer bonds may be left out. HSE06 often makes so wide a gap too narrow, by a few tenths of an eV or, in the widest, by over 2 eV, so levels may lie further from one edge or both than is given, and one just inside the true gap may be missed. The edges' error also passes into the formation energies of charged states, and of those with a shallow or localised carrier."]}, "run_times": {"this_property": ["Our DFT code, r²SCAN single point, 2 runs (8 atoms): 7 s (75 k-points) and 13 s (200 k-points) on 4 vCPUs (AMD EPYC).", "Our DFT code, r²SCAN single point with band energies, 3 runs (8 atoms, 75 k-points): from 10 s (bands at 9 k-points) to 19 s (bands at 49 k-points) on 4 vCPUs (AMD EPYC), summing to 39 s.", "Our DFT code, HSE06 single point with band energies (8 atoms, 75 k-points, bands at 3 k-points): 84 s on 16 vCPUs (AMD EPYC).", "Our DFT code, r²SCAN single point with band energies (8 atoms, 5×5×5 k-mesh, bands at 4 k-points): 8 s on 4 vCPUs (AMD EPYC).", "Our DFT code, r²SCAN DFPT Γ-point phonons, permittivity and Born charges with their ground state (8 atoms, 75 k-points, further k-points of its own for the field's response): 38 s on 16 vCPUs (AMD EPYC).", "pydefect, finite-size charge corrections, 6 runs: 2 s each on 4 vCPUs (Intel Xeon), summing to 12 s.", "Its runs, timed or not, include those on the perfect crystal, and any on an element, but not those behind its hull of competing phases."]}}